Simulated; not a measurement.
{"formula": "Zn2FeSbO6", "space_group": "R3", "property": "dielectric response", "method": {"name": "r²SCAN+U (U = 2.5 eV on Fe) finite displacements for the vibrations and the Born charges, by forces and Berry phases, and HSE06 perturbation theory for the electronic permittivity, at 0 K, in its magnetic order and averaged over that order's domains", "program": "dft", "known_error": "In our tests of this method on magnetic insulators in which HSE06 gave a value, most of them with a U, the electronic permittivity was typically 5% from the measured one (12 crystals, whose mean errors reached 10%), and the static one typically 7% (15, many measured at room temperature, whose mean errors reached 21%)."}, "notes": ["Perturbation theory here doesn't take r²SCAN with spin, so the electronic permittivity is HSE06's, on the same structure.", "The indices and the reflectance, at normal incidence, hold well below the gap and above the vibrations, and the polarisability is by Clausius and Mossotti's relation. A single permittivity is a mean over directions, and the single index and the reflectance follow from the mean electronic permittivity. The principal indices are listed lowest first, and the birefringence is their spread.", "Tensors have x along a and y in the plane of a and b, and a Born tensor is that of the atom at its site's listed position, with a row for each direction of the field. An element's sites are numbered in the structure's order.", "The listed frequencies are harmonic, at Γ and transverse, with each degenerate set given once. Stability away from Γ wasn't calculated.", "The static permittivity is for a cell that keeps its shape, so it leaves out any part from a piezoelectric strain.", "The values leave out spin–orbit coupling.", "The remaining notes are on the crystal's structure and ground state.", "In our tests on oxides, the gap in r²SCAN with a U missed measured ones by 0.5 eV on average, and was about as often too wide as too narrow.", "r²SCAN+U can choose the wrong magnetic order, or give one to a crystal that really has none."], "values": {"static_permittivity": 18.5, "electronic_permittivity": 4.48, "ionic_permittivity": 14.1, "refractive_index": 2.12, "principal_refractive_indices": [2.096, 2.127, 2.127], "birefringence": 0.031, "reflectance_below_the_gap": 0.128, "electronic_polarisability_Å3_per_formula_unit": 13.6, "static_permittivity_tensor": [[15.1, 0, 0], [0, 15.1, 0], [0, 0, 25.3]], "electronic_permittivity_tensor": [[4.52, 0, 0], [0, 4.52, 0], [0, 0, 4.39]], "born_charges_e": [{"site": "Zn1", "mean": 2.32, "tensor": [[2.4, -0.07, 0], [0.07, 2.4, 0], [0, 0, 2.17]]}, {"site": "Zn2", "mean": 2.34, "tensor": [[2.42, 0.08, 0], [-0.08, 2.42, 0], [0, 0, 2.2]]}, {"site": "Fe", "mean": 3.98, "tensor": [[3.98, -0.35, 0], [0.35, 3.98, 0], [0, 0, 3.99]]}, {"site": "Sb", "mean": 5.09, "tensor": [[5.05, 0.51, 0], [-0.51, 5.05, 0], [0, 0, 5.18]]}, {"site": "O1", "mean": -2.27, "tensor": [[-2.04, -0.03, 0.18], [-0.02, -2.51, -0.61], [0.28, -0.67, -2.26]]}, {"site": "O2", "mean": -2.31, "tensor": [[-2.47, 0.27, -0.49], [0.36, -2.21, 0.53], [-0.46, 0.63, -2.25]]}], "infrared_active_frequencies_cm-1": [110, 138, 162, 202, 234, 240, 265, 305, 320, 406, 407, 458, 485, 516, 540, 596, 643, 705], "permittivity_that_each_adds": [0.46, 2.6, 0.97, 0.13, 2.05, 3.16, 0.21, 0.23, 0.24, 0.01, 2.68, 0.03, 0.47, 0.14, 0.09, 0.33, 0.24, 0.0], "other_optical_frequencies_cm-1": [], "highest_polar_longitudinal_frequency_cm-1": 724}, "structure": {"cell": {"a": 5.177, "c": 13.759}, "sites": [["Zn", "3a", 0, 0, 0], ["Zn", "3a", 0, 0, 0.4954], ["Fe", "3a", 0, 0, 0.2184], ["Sb", "3a", 0, 0, 0.7135], ["O", "9b", 0.0396, 0.3468, 0.7857], ["O", "9b", 0.0425, 0.6872, 0.2874]], "relaxed_in": "r²SCAN+U (U = 2.5 eV on Fe)", "starting_structure": "a calculated one from the Alexandria database"}, "ground_state": {"method": "r²SCAN+U", "program": "dft", "energy_above_hull_meV_per_atom": 21, "magnetic_order": "antiferromagnetic"}, "notes_on_the_results": {"notes": ["Of the 14.1 that the ions add to the mean permittivity, 3.16 comes from the vibration at 240 cm⁻¹ (kinetic energy 49% Fe and 44% O), 2.68 from that at 407 cm⁻¹ (83% O) and 2.60 from that at 138 cm⁻¹ (68% Zn and 18% O). The lowest vibration that adds 0.1 or more is at 110 cm⁻¹ (85% Zn), and adds 0.46. The polar vibrations' mean frequency, weighted by what each adds and taken over inverse squares, is 205 cm⁻¹.", "The lowest optical vibration's kinetic energy is 85% Zn, and the highest one's 100% O.", "For comparison, the crystal was relaxed again and calculated wholly in PBEsol, with a U of 3.5 eV on Fe. Its volume there is 0.1% larger. Its gap on the k-mesh is then 1.92 eV. That gives a mean electronic permittivity of 5.73 and a static one of 21.1, with the lowest vibration at 108 cm⁻¹. That relaxation, and any run in PBEsol with phonons or Berry phases, count in this record's times, but not in its values."]}, "run_times": {"this_property": ["r²SCAN+U finite-difference Γ-point phonons with their ground state (20 atoms, 72 k-points, spin-polarised): 30 min on 16 vCPUs (Intel Xeon).", "r²SCAN+U single point with Berry-phase polarisation, 61 runs (20 atoms, 144 k-points, spin-polarised): 22 to 70 s each on 16 vCPUs, summing to 38 min.", "HSE06 single point (20 atoms, 24 k-points, spin-polarised): 70 s on 16 vCPUs (Intel Xeon).", "HSE06 DFPT permittivity and Born charges with their ground state (20 atoms, 24 k-points, further k-points of its own for the field's response, spin-polarised): 5.8 min on 32 vCPUs (AMD EPYC).", "PBEsol+U single point (20 atoms, 48 k-points, spin-polarised): 32 s on 4 vCPUs (AMD EPYC).", "PBEsol+U single point (20 atoms, 192 k-points, spin-polarised): 28 s on 16 vCPUs (AMD EPYC).", "PBEsol+U relaxation (20 atoms, 48 k-points, spin-polarised, 6 steps): 16 s on 16 vCPUs (AMD EPYC).", "PBEsol+U single point with band energies, 2 runs (20 atoms, 192 k-points, spin-polarised): 24 s (bands at 14 k-points) and 37 s (bands at 133 k-points) on 16 vCPUs (AMD EPYC).", "PBEsol+U DFPT Γ-point phonons, permittivity and Born charges with their ground state (20 atoms, 72 k-points, further k-points of its own for the field's response, spin-polarised): 2.8 min on 16 vCPUs (Intel Xeon).", "Together these used 23 vCPU-hours."]}}